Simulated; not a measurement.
{"formula": "ScWO4", "space_group": "Cmmm", "property": "surface energy and band edges", "of": {"face": "(1 3 1)", "termination": "O, with O at 0.41 Å and ScW at 0.51 Å beneath it as cut"}, "method": {"name": "r²SCAN+U (U = 3 eV on W) on a slab, with HSE06 for the band edges that are marked so", "program": "dft", "known_error": "Magnets with a gap are untested, and on ten faces of other crystals ionisation energies were on average 0.8 eV too low in r²SCAN and 0.4 eV off in HSE06, and up to 1.7 and 1.1 too low. No slab in those tests had a U."}, "notes": ["Those differ slightly, which adds to the error of any difference between the runs, and can by itself fail a check.", "The slab was started in the crystal's magnetic order, and no other was tried at the face.", "The band edges are the crystal's own, and leave out the face's states in the gap.", "The moments are sizes, for each element's outermost atoms, however deep those lie. Each is within a sphere whose radius is about 0.4 of its atom's shortest bond, so a change in that bond at the face changes the value by that alone.", "The cut breaks 10.1 Sc–O (2.10 to 2.11 Å) and 5.0 W–O (2.03 Å) bonds per nm², for the two new faces together.", "The slab is bare and stoichiometric. A learned potential (PET-OMat) chose its cut and starting positions, from which r²SCAN+U relaxed it, with its middle held. A reconstruction may have been missed.", "The values leave out spin–orbit coupling.", "The remaining notes are on the crystal's structure and ground state.", "The gap in r²SCAN+U may be too narrow, but a U on Mo or W can also open a gap in a crystal that is really a metal.", "The magnetic orders were compared without spin–orbit coupling, which is strong on W, and can change which is lowest.", "r²SCAN+U can choose the wrong magnetic order, or give one to a crystal that really has none.", "A U can give moments to a compound with one d electron that really has none, as it does the metal SrVO₃, and VO₂, whose ions really pair."], "caution": "Some of these results are doubtful; see the notes after them.", "structure": {"cell": {"a": 6.546, "b": 6.709, "c": 3.197}, "sites": [["Sc", "2a", 0, 0, 0], ["W", "2c", 0.5, 0, 0.5], ["O", "4h", 0.2096, 0, 0.5], ["O", "4i", 0, 0.3135, 0]], "relaxed_in": "r²SCAN+U (U = 3 eV on W)", "starting_structure": "a calculated one, made by putting other elements into a structure from the Materials Project or the Crystallography Open Database and relaxing it with the learned potential PET-OMat", "slab": {"atoms": 108, "thickness_A": 15.9, "surface_cell": {"a": 7.93, "b": 10.38, "gamma": 75.3}}}, "values": {"surface_energy_J_per_m2": 1.41, "ionisation_energy_eV": 5.31, "electron_affinity_eV": 3.51, "ionisation_energy_hse06_eV": 5.03, "electron_affinity_hse06_eV": 3.38, "gap_at_face_eV": 1.46, "filled_surface_states_above_valence_top_eV": 0.34, "tensile_surface_stress_averaged_over_directions_N_per_m": 0.8, "outer_atoms_move_out_from_slab_middle_A": {"O": 0.17}, "moment_within_spheres_of_topmost_atoms_μB": {"W": 0.36}, "their_moment_within_spheres_in_the_crystal_μB": {"W": 0.45}}, "ground_state": {"method": "r²SCAN+U", "program": "dft", "energy_above_hull_meV_per_atom": 0, "magnetic_order": "antiferromagnetic"}, "notes_on_the_results": {"notes": ["In HSE06 the crystal and the slab may have their open shells in different states, so its band edges are less sure.", "In the slab's middle, the orbitals that have a U started from the crystal's own filling. Near its faces they went on from a thinner slab's, which had started from that too. The free atoms were slightly shaken. Some or all of the outer W ions ended in another filling than the crystal's. The outer ions' other fillings weren't searched, and one may lie lower.", "The remaining notes are on the crystal's structure and ground state.", "A U works against bonds between atoms of Mo or W, and favours moments in their place: in our tests with r²SCAN, it removed the pairs of MoO₂'s measured structure, and took the real La₂Mo₂O₇ from 9 to 67 meV per atom above the hull. Here such atoms have moments and lie near enough to bond, so those moments, the structure and any gap may be false, and the crystal may seem more stable than it is."]}, "run_times": {"this_property": ["The learned potential PET-OMat, first guess at the structure, which DFT may not use (12 atoms): 11 s on 4 vCPUs (AMD EPYC).", "The learned potential PET-OMat, screening and relaxations of candidate slabs, 3 runs (at most 96 atoms): from 90 s (1 face) to 6.8 min (13 faces) on 16 vCPUs (AMD EPYC), summing to 10 min.", "r²SCAN+U relaxation in a fixed cell, 10 runs (spin-polarised): from 17 s (12 atoms, 84 k-points, 6 steps) to 5.2 min (108 atoms, 6 k-points, cell with vacuum, 8 steps) on 16 vCPUs (AMD EPYC), summing to 21 min.", "r²SCAN+U single point, 3 runs (12 atoms, spin-polarised): from 15 s (112 k-points) to 19 s (120 k-points) on 4 vCPUs (AMD EPYC), summing to 50 s.", "r²SCAN+U single point, 10 runs (spin-polarised): from 10 s (12 atoms, 297 k-points) to 3.1 min (72 atoms, 27 k-points, cell with vacuum) on 16 vCPUs (AMD EPYC), summing to 11 min.", "r²SCAN+U single point with band energies, 3 runs (spin-polarised, cell with vacuum): from 2.8 min (72 atoms, 12 k-points, bands at 22 k-points) to 4.8 min (72 atoms, 27 k-points, bands at 29 k-points) on 16 vCPUs (AMD EPYC), summing to 11 min.", "r²SCAN+U single point with band energies (12 atoms, 70 k-points, bands at 1 k-point, spin-polarised): 11 s on 4 vCPUs (AMD EPYC).", "HSE06 single point with band energies (12 atoms, 70 k-points, bands at 7 k-points, spin-polarised): 30 s on 16 vCPUs (AMD EPYC).", "PBEsol+U single point, 2 runs (12 atoms, 18 k-points, spin-polarised): 5 to 6 s each on 4 vCPUs (Intel Xeon).", "PBEsol+U search for the lowest filling of the orbitals (12 atoms, 18 k-points, spin-polarised, light settings): 18 s on 4 vCPUs (AMD EPYC).", "HSE06 single point with band energies (12 atoms, 70 k-points, bands at 7 k-points, spin-polarised): 1.7 min on 16 vCPUs (AMD EPYC).", "HSE06 single point, unfinished (48 atoms, 12 k-points, spin-polarised, cell with vacuum): 5.0 h on 16 vCPUs (AMD EPYC).", "HSE06 single point (48 atoms, 6 k-points, spin-polarised, cell with vacuum): 36 min on 16 vCPUs (AMD EPYC).", "HSE06 single point (72 atoms, 4 k-points, spin-polarised, cell with vacuum): 49 min on 32 vCPUs (AMD EPYC).", "Together these used 131 vCPU-hours.", "These runs were for 3 cuts of its faces together."]}}